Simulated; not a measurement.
{"title": "A matched pair for the selective deposition of Mo: MoCl₅, with SiMe₂(NMe₂)₂ as the inhibitor, on oxidised TiN and on SiO₂", "precursor": "MoCl₅ [molybdenum pentachloride]", "inhibitor": "SiMe₂(NMe₂)₂ [bis(dimethylamino)dimethylsilane]", "co-reactant": "H₂ [hydrogen]", "series": ["Selective deposition: MoCl₅ [molybdenum pentachloride], after SiMe₂(NMe₂)₂ [bis(dimethylamino)dimethylsilane], on two surfaces. The first is each member in turn, and the second is amorphous SiO₂ with 4.1 OH per nm²", "Selective deposition: MoCl₅ [molybdenum pentachloride], after each inhibitor, on two surfaces. The first is TiN(111), with a full layer of O in the places of the next N, and H on one O in three, and the second is amorphous SiO₂ with 4.1 OH per nm²"], "method": "Plane-wave PAW DFT, on periodic slabs. Learned potentials quenched any glass and proposed the poses and paths, and r²SCAN+rVV10 refined the lowest, so it gives the structures, bond lengths and charges. The other functionals' energies are single points on those structures, with hybrids only where the slab has a gap. A lower pose or path may exist, and only a few sorts of first reaction were searched. On a layer those were up to three sorts at what is left of the surface, and one attack on the inhibitor.", "known_errors": "Such calculations failed our test of whether they predict a measured selectivity. A kinetic rule, which we fixed beforehand, turned their energies into a call of growth on one surface, on the other, or with no selectivity. It was right for 22 of 50 published cases (44%), where always saying “no selectivity” is right for 25. Of the 25 selective cases it got 6 and had 3 backwards, and it called 9 of the other 25 selective. Where all the functionals agreed it was right for 19 of 38. On 24 further cases it got 11, as does that same guess. This tests the slabs, the energies and that rule together, and says nothing of any one energy's accuracy. The simpler comparisons of rates that are given here weren't tested themselves, and neither they nor the methods' agreement should be read as a forecast of whether or where a film grows. Each surface is one small, ideal patch, which is taken to stay as it is. A rate is that of the most reactive site that was found, however scarce, so a face with few such sites can seem as reactive as one with many. Steps, grain boundaries, dirt, later reactions, the precursor's decomposition in the gas and the growth of nuclei are left out, so a ratio of first steps' rates isn't a film's selectivity. This method's transition states missed our check against measurements: r²SCAN+rVV10 put 18 of 19, mostly of small molecules on silicon and metals, lower against the gas than experiments do, and was off by 0.38 eV on average (76% of their mean size, or 3.7 decades in a rate at 250 °C), and rev-vdW-DF2 by 0.30 eV (59%). A second check judged r²SCAN+rVV10's mean errors by pass marks that we fixed beforehand. Its measurements are mostly of small molecules, and its desorptions mostly of weakly bound ones, near 200 K. The 55 free-energy barriers to desorption from metals were 22% off, mostly too high, which passes, but is no better than guessing one value for all (rev-vdW-DF2 was 30% off, mostly too low, and misses). Without Au and Ag r²SCAN+rVV10's error is 32%, which would miss. The 31 on bare oxides and graphite were 18% off, which passes (rev-vdW-DF2 was 29% off, and misses). The 20 prefactors of desorption were 1.5 decades off, mostly too high, which only just passes, but is no better than guessing one value for all. The 16 free-energy barriers to a first reaction on metals were 26% off, mostly too low, which misses (rev-vdW-DF2 was 26% off, mostly too low, and misses). The 14 free-energy barriers to a layer's decomposition on metals were 51% off, mostly too high, which misses, and is no better than guessing one value for all (rev-vdW-DF2 was 50% off, and misses). The worst was four times too high, in a perfect layer that left its fragments no free site, and 3 more layers gave no value. The 10 chances that a precursor reacts at a collision were 4.2 decades off, too high in 8, which misses, and is no better than guessing one value for all (rev-vdW-DF2 was 4.0 decades off, too high in 8, and misses). About half of those references are our estimates from the dose that saturates a face, whereas the calculation is for its best site. The 12 chances that H₂ or CH₄ reacts at a collision with a metal were 1.6 decades off, too high in 12, which passes (rev-vdW-DF2 was 1.0 decades off, too high in 10, and passes). The 43 full layers' densities were 27% off, which misses. On metals the outcome was right for 42 of 43 molecules that react on heating, and 18 of 27 that leave whole, which misses. Another 5 of its slowest cases hadn't ended. No rate was checked for a precursor of Mo, Ru or Hf, on a native oxide, or for any precursor on a layer. Our oxidised TiN ends in a closed, ordered layer, in which each O is bonded to three Ti, with no terminal OH or open Ti. In r²SCAN+rVV10 at 250 °C, eight inhibitors reacted 3 to 26 decades more slowly on it than on our amorphous TiO₂, so a real, disordered oxide on TiN may be far more reactive. The SiO₂ slab isn't in its lowest form. The values here count from the slab as it was prepared, unless they say otherwise.", "definitions": "Energies are electronic ones, in eV, with no zero-point term. A binding energy, a top and a reaction energy count from the surface and the molecule apart, and are negative where they lie lower. A reaction's top is its highest saddle, or what stands in for one, and its products may lie higher still. Its barrier is that top above the whole molecule's bound state, as it's given. No barrier was searched between that state and the gas or a path's start, so the desorption barrier is taken as the binding's size. A reaction's values are those of the site where its path was followed, and its product may lie lower at another. A table of the fastest reaction's rates takes each method's own fastest at each temperature. But on a layer each reaction's way in from the gas was followed too, and gives the top where it's the harder step. A layer's loss counts from the intact layer, with any co-reactant apart. It's that of one of the better-held molecules, so a weaker one may go sooner, and the last ones later. A method that has no value for it is given r²SCAN+rVV10's in the fates. Those and the uptakes are a freshly dosed layer's, before any co-reactant. A star marks what is bound to the surface, and ·H a molecule or ligand that has taken up a hydrogen.", "rates": {"about": "Rates are by transition-state theory, from each named method's energies on r²SCAN+rVV10's structures, with a value for each temperature. The spread is the range of the methods' logarithms. rev-vdW-DF2 and optB88-vdW are close kin, so their agreement shows little. Gases are ideal, with their translation, rigid rotation, symmetry number and spin. Calculated vibrations are r²SCAN+rVV10's harmonic ones, of the whole molecule and of the surface's light atoms that it engages. A small imaginary one counts as real, and any under 50 cm⁻¹ is raised to that. Vibrations from the clean face are r²SCAN+rVV10's harmonic ones for the same sort of state without the inhibitor, so they leave out any entropy that crowding takes. Estimated vibrations come from a rule of ours, which turns a gas's rigid motions into soft vibrations and is fitted to calculated ones, so their prefactors are only typical ones. On 919 calculated states, most of them outside that fit, it misses the free energy's thermal part by 12% on average (about 13-fold in a rate at 280 °C), and by far more with bulky ligands, so it's shifted to match a like calculated state where there is one. Every site is taken to cover 0.2 nm², to match the calculated one, to ignore its neighbours and to trap each molecule that strikes it while it's empty. Desorption follows from that by detailed balance. “At once” marks a constant over kT/h, about 10¹³ s⁻¹, where this theory fails and no spread is given. A reaction's rate is how fast an unreacted site is converted for good, if that were its only reaction. A product can fall back until its by-product leaves, or until a further step uses it up, which is assumed to take a second. Only the time that a site spends unreacted is counted, so a rate can exceed that step's. A reaction with no barrier, whose product lies below the bound molecule, is taken straight from the gas, with no wait as that molecule, so its rate is an upper limit. A layer's group that leaves as a molecule counts as lost only once it's in the gas. The rate includes the wait for a molecule, so it can't exceed the collisions, and methods that all reach that limit may still differ on the barrier. Tunnelling, other conformers and a weakly bound molecule's free gliding are left out, so the spread isn't the whole error. These are single steps on an ideal face, and not rates of growth.", "celsius": [250, 400, 550], "pressures_Pa": {"precursor": 10, "inhibitor": 100, "co-reactant": 100}}, "surfaces": {"oxidised TiN": {"is": "TiN(111), with a full layer of O in the places of the next N, and H on one O in three", "note": "The full, ordered layer is an idealised ending.", "work_function_eV": {"r²SCAN+rVV10": 3.53}}, "SiO₂": {"is": "amorphous SiO₂ with 4.1 OH per nm²", "note": "This is one patch of 1.5 nm² of one glass, whose sites differ from each other and from other patches'. It has strained small rings, and hollows about 5 Å deep.", "slab's_band_edges_from_the_vacuum_eV": {"r²SCAN+rVV10": {"highest_filled": -8.15, "lowest_empty": -1.93}, "HSE06-D3(BJ)": {"highest_filled": -9.09, "lowest_empty": -1.75}}}}, "precursor_on_the_clean_surfaces": {"SiO₂": {"cell": "1.45 nm², 101 atoms before the gas, 1×1 k-points and 540 eV", "whole_molecule": {"held_by": "1 bond between its Mo and the face's O and 1 hydrogen bond between its Cl and the face's H", "shortest_distances_Å": {"its Mo to the face's O": 2.28, "its Cl to the face's H": 2.11}, "bader_charge_of_the_bound_molecule_e": -0.04, "binding_energy_eV": {"r²SCAN+rVV10": -1.08, "rev-vdW-DF2": -0.9, "optB88-vdW": -1.18, "HSE06-D3(BJ)": -1.15, "spread": "0.28 eV (26%)"}, "vibrations": "calculated", "desorption": {"log10_prefactor_per_second_at_400_C": 17.6, "log10_rate_constant_per_second": {"r²SCAN+rVV10": [8.3, 10.4, 11.7], "rev-vdW-DF2": [10.0, 11.7, 12.8], "optB88-vdW": [7.4, 9.7, 11.1], "HSE06-D3(BJ)": [7.6, 9.9, 11.3], "spread": [2.6, 2.0, 1.7]}}}, "fastest_reaction_by_r²SCAN+rVV10_at_400_C": {"equation": "O–H* + MoCl₅ → O–MoCl₄* + HCl", "doubts": ["Some of these results are doubtful; see the notes after them."], "sort": "exchange of its Cl with the face's O–H", "lengths_at_its_top_Å": {"O–H, parting": 1.83, "H–Cl, forming": 1.31, "Mo–O, forming": 1.96}, "top_eV": {"r²SCAN+rVV10": -0.41, "rev-vdW-DF2": -0.31, "optB88-vdW": -0.62, "HSE06-D3(BJ)": -0.51, "spread": "0.31 eV (76%)"}, "reaction_energy_with_the_by_product_in_the_gas_eV": {"r²SCAN+rVV10": -0.2, "rev-vdW-DF2": -0.15, "optB88-vdW": -0.4, "HSE06-D3(BJ)": -0.35, "spread": "0.25 eV (125%)"}, "the_same_with_the_product_settled_to_a_lower_form_which_the_rates_do_not_use_eV": {"r²SCAN+rVV10": -0.67, "rev-vdW-DF2": -0.5, "optB88-vdW": -0.65, "HSE06-D3(BJ)": -0.72, "spread": "0.22 eV (33%)"}, "desorption_barrier_of_the_by_product_eV": {"r²SCAN+rVV10": 0.34, "rev-vdW-DF2": 0.31, "optB88-vdW": 0.4, "HSE06-D3(BJ)": 0.37, "spread": "0.09 eV (26%)"}, "vibrations": "calculated", "log10_prefactor_per_second_at_400_C": 13.3, "notes_on_the_results": {"doubts": ["Another proposed path, which might be lower, came to nothing in DFT."]}}, "log10_rate_of_the_fastest_reaction_per_site_per_second": {"r²SCAN+rVV10": [3.1, 2.3, 1.8], "rev-vdW-DF2": [2.2, 1.6, 1.2], "optB88-vdW": [4.1, 3.1], "HSE06-D3(BJ)": [3.8, 3.0, 2.4]}, "other_reactions": [{"equation": "MoCl₅ → MoCl₄* + Cl*", "no_result": "DFT followed it, but its top, its product or its rate was unsound, so its values are left out. As calculated it wasn't clearly faster than those that are given, though it might be."}]}}, "inhibitor_on_the_clean_surfaces": {"oxidised TiN": {"cell": "0.93 nm², 112 atoms before the gas, 3×3 k-points and 540 eV", "whole_molecule": {"held_by": "1 hydrogen bond between its N and the face's H", "shortest_distances_Å": {"its N to the face's H": 1.51}, "its_most_stretched_bond": "Si–N, by 4%", "bader_charge_of_the_bound_molecule_e": 0.13, "binding_energy_eV": {"r²SCAN+rVV10": -1.2, "rev-vdW-DF2": -1.08, "optB88-vdW": -1.32, "spread": "0.24 eV (20%)"}, "vibrations": "calculated", "desorption": {"log10_prefactor_per_second_at_400_C": 18.6, "log10_rate_constant_per_second": {"r²SCAN+rVV10": [7.9, 10.3, 11.8], "rev-vdW-DF2": [9.0, 11.1, 12.5], "optB88-vdW": [6.7, 9.4, 11.0], "spread": [2.3, 1.7, 1.5]}}}, "fastest_reaction_by_r²SCAN+rVV10_at_400_C": {"equation": "O–H* + SiMe₂(NMe₂)₂ → O–SiMe₂(NMe₂)* + HNMe₂", "doubts": ["Some of these results are doubtful; see the notes after them."], "sort": "exchange of its NMe₂ with the face's O–H", "lengths_at_its_top_Å": {"O–H, parting": 1.35, "H–N, forming": 1.16, "Si–O, forming": 2.14}, "vibrations": "calculated and estimated", "log10_prefactor_per_second_at_400_C": 13.2, "notes_on_the_results": {"doubts": ["A constrained structure stands in for its transition state, so its rate is rough."]}}, "log10_rate_of_the_fastest_reaction_per_site_per_second": {"r²SCAN+rVV10": [-2.6, -3.5, -2.9], "rev-vdW-DF2": [-3.3, -3.5], "optB88-vdW": [-1.2, -2.7, -2.3]}, "other_reactions": [{"equation": "SiMe₂(NMe₂)₂ → SiC₆H₁₈N₂(H)*, with what it took from the face in brackets", "r²SCAN+rVV10": {"reaction_energy_eV": -1.24}, "notes_on_the_results": {"doubts": ["No barrier was found.", "At 400 °C its product mostly falls back."]}}]}, "SiO₂": {"cell": "1.45 nm², 101 atoms before the gas, 1×1 k-points and 540 eV", "whole_molecule": {"held_by": "2 hydrogen bonds between its N and the face's H", "shortest_distances_Å": {"its N to the face's H": 1.6}, "bader_charge_of_the_bound_molecule_e": 0.17, "binding_energy_eV": {"r²SCAN+rVV10": -1.3, "rev-vdW-DF2": -1.23, "optB88-vdW": -1.45, "HSE06-D3(BJ)": -1.28, "ωB97M-V": -1.21, "spread": "0.24 eV (18%)"}, "vibrations": "calculated", "desorption": {"log10_prefactor_per_second_at_400_C": 20.0, "log10_rate_constant_per_second": {"r²SCAN+rVV10": [8.5, 11.1, 12.7], "rev-vdW-DF2": [9.1, 11.5, 13.1], "optB88-vdW": [7.0, 9.9, 11.8], "HSE06-D3(BJ)": [8.6, 11.2, 12.8], "ωB97M-V": [9.3, 11.7, 13.2], "spread": [2.3, 1.8, 1.4]}}}, "fastest_reaction_by_r²SCAN+rVV10_at_400_C": {"equation": "O–H* + SiMe₂(NMe₂)₂ → O–SiMe₂(NMe₂)* + HNMe₂", "sort": "exchange of its NMe₂ with the face's O–H", "lengths_at_its_top_Å": {"O–H, parting": 1.95, "H–N, forming": 1.02, "Si–O, forming": 2.2}, "desorption_barrier_of_the_by_product_eV": {"r²SCAN+rVV10": 0.41, "rev-vdW-DF2": 0.37, "optB88-vdW": 0.54, "HSE06-D3(BJ)": 0.41, "ωB97M-V": 0.45, "spread": "0.17 eV (41%)"}, "vibrations": "calculated", "log10_prefactor_per_second_at_400_C": 11.3}, "log10_rate_of_the_fastest_reaction_per_site_per_second": {"r²SCAN+rVV10": [2.3, 1.0, 0.1], "rev-vdW-DF2": [1.2, 0.1, -0.6], "optB88-vdW": [4.1, 2.4, 1.3], "HSE06-D3(BJ)": [1.2, 0.1, -0.6], "ωB97M-V": [2.9, 1.4, 0.5], "spread": [2.9, 2.3, 1.9]}}}, "inhibitor_layers": {"oxidised TiN": {"form": "a layer of SiC₄H₁₂N from SiMe₂(NMe₂)₂, held by Si–O bonds, in place of some of the face's H (SiMe₂(NMe₂)₂ + H* → SiC₄H₁₂N* + C₂H₇N)", "doubts": ["Some of these results are doubtful; see the notes after them."], "molecules_in_the_cell": 3, "molecules_per_nm2": 1.8, "height_Å": 3.9, "bonds_to_the_face": {"Si–O": {"for_each_molecule": 1.0, "mean_Å": 1.66}}, "hydrogen_bonds": {"its N–H to the face's O": {"for_each_molecule": 0.7, "mean_Å": 1.42}}, "share_of_the_face_hidden_from_above": 0.78, "widest_opening_from_above_Å": 3.2, "widest_opening_with_one_missing_Å": 6.5, "face's_protons_left_in_the_cell": {"O–H": 2}, "energy_of_adding_the_first_eV": {"r²SCAN+rVV10": -1.94, "rev-vdW-DF2": -1.75, "optB88-vdW": -2.06, "spread": "0.31 eV (16%)"}, "notes_on_the_results": {"doubts": ["By r²SCAN+rVV10 this form wouldn't be taken up in 100 s at 100 Pa and then stay for a second, between 100 and 300 °C, so the layer may not form.", "A proton moved as the first molecule relaxed, so that its energy is that of SiC₄H₁₃N, and not quite its equation's."]}}, "SiO₂": {"form": "a layer of SiC₄H₁₂N from SiMe₂(NMe₂)₂, held by Si–O bonds, in place of some of the face's H (SiMe₂(NMe₂)₂ + H* → SiC₄H₁₂N* + C₂H₇N)", "molecules_in_the_cell": 3, "molecules_per_nm2": 2.1, "height_Å": 3.8, "bonds_to_the_face": {"Si–O": {"for_each_molecule": 1.0, "mean_Å": 1.68}}, "share_of_the_face_hidden_from_above": 0.74, "widest_opening_from_above_Å": 4.0, "widest_opening_with_one_missing_Å": 6.1, "face's_protons_left_in_the_cell": {"O–H": 3}, "energy_of_adding_the_first_eV": {"r²SCAN+rVV10": -1.47, "rev-vdW-DF2": -1.4, "optB88-vdW": -1.56, "HSE06-D3(BJ)": -1.49, "ωB97M-V": -1.41, "spread": "0.16 eV (11%)"}, "loss_by_heat": {"equation": "C₄H₁₂NOSi* + H* → C₄H₁₃NOSi", "doubts": ["Some of these results are doubtful; see the notes after them."], "top_eV": {"r²SCAN+rVV10": 2.06, "rev-vdW-DF2": 1.89, "optB88-vdW": 1.96, "HSE06-D3(BJ)": 2.03, "ωB97M-V": 2.03, "spread": "0.17 eV (8%)"}, "reaction_energy_with_the_by_product_in_the_gas_eV": {"r²SCAN+rVV10": 2.52, "rev-vdW-DF2": 2.26, "optB88-vdW": 2.59, "HSE06-D3(BJ)": 2.54, "ωB97M-V": 2.56, "spread": "0.33 eV (13%)"}, "vibrations": "calculated", "log10_rate_per_molecule_per_second": {"r²SCAN+rVV10": [-6.6, -2.2, 0.6], "rev-vdW-DF2": [-4.9, -0.9, 1.7], "optB88-vdW": [-5.7, -1.5, 1.2], "HSE06-D3(BJ)": [-6.3, -2.0, 0.8], "ωB97M-V": [-6.3, -1.9, 0.8], "spread": [1.7, 1.3, 1.1]}, "notes_on_the_results": {"doubts": ["Another proposed path, which might be lower, came to nothing in DFT.", "A path with a saddle 0.22 eV lower was passed over, for its poorer product or its other stages.", "The layer is crowded, in that its weakest molecule gains 0.5 eV less than a lone one in r²SCAN+rVV10. Any one molecule's loss can relieve that, so a fast loss may only thin the layer."]}}, "loss_by_H₂": {"equation": "C₄H₁₂NSi* + H₂ → C₄H₁₃NSi + H*", "doubts": ["Some of these results are doubtful; see the notes after them."], "top_eV": {"r²SCAN+rVV10": 2.58, "rev-vdW-DF2": 2.46, "optB88-vdW": 2.59, "HSE06-D3(BJ)": 2.54, "ωB97M-V": 2.76, "spread": "0.30 eV (12%)"}, "reaction_energy_with_the_by_product_in_the_gas_eV": {"r²SCAN+rVV10": 1.38, "rev-vdW-DF2": 1.21, "optB88-vdW": 1.52, "HSE06-D3(BJ)": 1.34, "ωB97M-V": 1.49, "spread": "0.31 eV (22%)"}, "vibrations": "calculated", "log10_rate_per_molecule_per_second": {"r²SCAN+rVV10": [-21.8, -16.1, -12.6], "rev-vdW-DF2": [-20.7, -15.3, -11.9], "optB88-vdW": [-21.9, -16.3, -12.7], "HSE06-D3(BJ)": [-21.4, -15.9, -12.3], "ωB97M-V": [-23.6, -17.5, -13.7], "spread": [2.9, 2.2, 1.8]}, "notes_on_the_results": {"doubts": ["The layer is crowded, in that its weakest molecule gains 0.5 eV less than a lone one in r²SCAN+rVV10. Any one molecule's loss can relieve that, so a fast loss may only thin the layer."]}}}}, "precursor_on_a_full_layer": {"oxidised TiN": "It wasn't calculated, since this layer isn't shown to stay at any of these temperatures, by any of the methods.", "SiO₂": {"note": "These take the layer as given, though r²SCAN+rVV10 doesn't show it to stay at 550 °C.", "cell": "1.45 nm², with 152 atoms in the slab and its layer, 1×1 k-points and a cutoff of 540 eV", "not_searched": ["The clean face's reaction MoCl₅ → MoCl₄* + Cl* wasn't searched here."], "whole_molecule": {"held_by": "bonding of its Mo to an inhibitor's N", "shortest_distances_Å": {"its Mo to an inhibitor's N": 2.49}, "height_of_its_Mo_above_the_undisturbed_layer's_highest_heavy_atom_Å": 2.3, "bader_charge_of_the_bound_molecule_e": -0.22, "binding_energy_eV": {"r²SCAN+rVV10": -0.99, "rev-vdW-DF2": -0.85, "optB88-vdW": -1.03, "HSE06-D3(BJ)": -0.94, "spread": "0.18 eV (18%)"}, "vibrations": "estimated", "desorption": {"log10_prefactor_per_second_at_400_C": 18.2, "log10_rate_constant_per_second": {"r²SCAN+rVV10": [8.9, 11.0, 12.3], "rev-vdW-DF2": [10.3, 12.1, 13.2], "optB88-vdW": [8.5, 10.7, 12.1], "HSE06-D3(BJ)": [9.5, 11.5, 12.7], "spread": [1.8, 1.4, 1.1]}}}, "fastest_reaction_by_r²SCAN+rVV10_at_400_C": {"equation": "O–H* + MoCl₅ → O–MoCl₄* + HCl", "sort": "exchange of its Cl with the face's O–H", "lengths_at_its_top_Å": {"O–H, parting": 1.29, "H–Cl, forming": 1.5, "Mo–O, forming": 1.99}, "barrier_eV": {"r²SCAN+rVV10": 1.15, "rev-vdW-DF2": 1.25, "optB88-vdW": 1.16, "HSE06-D3(BJ)": 1.3, "spread": "0.15 eV (13%)"}, "top_eV": {"r²SCAN+rVV10": 0.15, "rev-vdW-DF2": 0.4, "optB88-vdW": 0.13, "HSE06-D3(BJ)": 0.37, "spread": "0.27 eV (180%)"}, "desorption_barrier_of_the_by_product_eV": "The products lie under 0.1 eV higher apart than where the path ended, which may be a strained state.", "vibrations": "calculated and from the clean face and estimated", "log10_prefactor_per_second_at_400_C": 13.2}, "log10_rate_of_the_fastest_reaction_per_site_per_second": {"r²SCAN+rVV10": [-2.7, -2.4, -2.1], "rev-vdW-DF2": [-5.0, -3.6], "optB88-vdW": [-2.4, -2.2, -2.0], "HSE06-D3(BJ)": [-4.7, -3.9, -3.4]}, "other_reactions": [{"equation": "O–[C₄H₁₂NSi]* + MoCl₅ → O–MoCl₄* + [C₄H₁₂NSi]Cl, where the inhibitor's group is in square brackets", "r²SCAN+rVV10": {"top_eV": 1.5}}]}}, "precursor_on_a_layer_with_one_molecule_missing": {"oxidised TiN": "It wasn't calculated, since this layer isn't shown to stay at any of these temperatures, by any of the methods.", "SiO₂": {"note": "These take the layer as given, though r²SCAN+rVV10 doesn't show it to stay at 550 °C.", "cell": "1.45 nm², with 135 atoms in the slab and its layer, 1×1 k-points and a cutoff of 540 eV", "not_searched": ["The clean face's reaction MoCl₅ → MoCl₄* + Cl* wasn't searched here."], "whole_molecule": {"held_by": "bonding of its Mo to an inhibitor's N", "shortest_distances_Å": {"its Mo to an inhibitor's N": 2.46}, "height_of_its_Mo_above_the_undisturbed_layer's_highest_heavy_atom_Å": 1.6, "bader_charge_of_the_bound_molecule_e": -0.17, "binding_energy_eV": {"r²SCAN+rVV10": -0.81, "rev-vdW-DF2": -0.68, "optB88-vdW": -0.85, "HSE06-D3(BJ)": -0.83, "spread": "0.17 eV (21%)"}, "vibrations": "estimated", "desorption": {"log10_prefactor_per_second_at_400_C": 17.6, "log10_rate_constant_per_second": {"r²SCAN+rVV10": [10.1, 11.8, 12.8], "rev-vdW-DF2": [11.3, 12.8, "at once"], "optB88-vdW": [9.7, 11.5, 12.6], "HSE06-D3(BJ)": [9.9, 11.7, 12.7], "spread": [1.6, 1.3, null]}}}, "fastest_reaction_by_r²SCAN+rVV10_at_400_C": {"equation": "O–H* + MoCl₅ → O–MoCl₄* + HCl", "sort": "exchange of its Cl with the face's O–H", "lengths_at_its_top_Å": {"O–H, parting": 1.42, "H–Cl, forming": 1.41, "Mo–O, forming": 2.04}, "barrier_eV": {"r²SCAN+rVV10": 0.82, "rev-vdW-DF2": 0.91, "optB88-vdW": 0.79, "HSE06-D3(BJ)": 0.88, "spread": "0.12 eV (15%)"}, "top_eV": {"r²SCAN+rVV10": 0.01, "rev-vdW-DF2": 0.23, "optB88-vdW": -0.06, "HSE06-D3(BJ)": 0.06, "spread": "0.29 eV"}, "reaction_energy_with_the_by_product_in_the_gas_eV": {"r²SCAN+rVV10": -0.09, "rev-vdW-DF2": 0.03, "optB88-vdW": -0.21, "HSE06-D3(BJ)": -0.17, "spread": "0.24 eV"}, "desorption_barrier_of_the_by_product_eV": {"r²SCAN+rVV10": 0.32, "rev-vdW-DF2": 0.3, "optB88-vdW": 0.38, "HSE06-D3(BJ)": 0.34, "spread": "0.08 eV (25%)"}, "vibrations": "calculated and from the clean face and estimated", "log10_prefactor_per_second_at_400_C": 13.2, "notes_on_the_results": {"doubts": ["The search met a form of the layer that lies 0.30 eV below the one that it was given, and its energies count from that."]}}, "log10_rate_of_the_fastest_reaction_per_site_per_second": {"r²SCAN+rVV10": [-0.7, -0.7, -0.6], "rev-vdW-DF2": [-2.8, -2.3, -2.0], "optB88-vdW": [0.1, -0.1, -0.2], "HSE06-D3(BJ)": [-1.1, -1.0, -0.9], "spread": [2.9, 2.2, 1.8]}, "other_reactions": [{"equation": "O–[C₄H₁₂NSi]* + MoCl₅ → O–MoCl₄* + [C₄H₁₂NSi]Cl, where the inhibitor's group is in square brackets", "r²SCAN+rVV10": {"top_eV": 1.42, "reaction_energy_with_the_by_product_in_the_gas_eV": 0.13}, "notes_on_the_results": {"doubts": ["The search met a form of the layer that lies 0.30 eV below the one that it was given, and its energies count from that."]}}], "notes_on_the_results": {"doubts": ["The search met a form of the layer that lies 0.30 eV below the one that it was given, and its energies count from that.", "The precursor binds less strongly here than on the full layer. That layer's pose was tried here too, less the missing molecule, and did worse than there."]}}}, "comparison": {"about": "These are calculated steps on ideal slabs, and no forecast of whether or where a film grows, even where the methods agree. A rule that we built on such steps called 22 of 50 published cases of selective deposition rightly (44%), where always saying “no selectivity” gets 25. What follows comes from the same states as the rates above. The precursor's uptake is how often an empty site gains it for at least a second. Where the bound molecule stays that long, every collision is assumed to count, less any that a calculated saddle before that state turns back. Otherwise it's the collisions times the chance of its likeliest reaction that leaves its central atom there. It has a range where a product can fall back or carry that atom off, or where the whole molecule, if it ignored its neighbours, would fill most sites but leaves within a second, as the further step that uses that state up takes a second or no time. Where r²SCAN+rVV10 has a by-product leave within that second, its calculated exit is the further step, and gives no range. By our own criterion the inhibitor stays where a lone molecule takes the layer's form within 100 s at 100 Pa, and then can't return to the gas within a second. A form that loses an H to a metal, or an acidic one to a bare metallic nitride's N or a metal's adsorbed O (whose hop to the metal is assumed), stays instead unless it's over 0.2 eV uphill in free energy, with that H adsorbed or gone as H₂ at 0.1 Pa, and always where we lack the H's energy. The layer is then taken to be complete, unless heat removes one of its molecules, or takes one over the top of a scission on a metal (other than a β hydrogen's), within a second, which may only thin it, and the precursor then has no rate. Nor has it where a form that wouldn't last crosses such a top, or loses one of two fragments other than H, sooner than it returns to the gas. Otherwise, where no form stays the surface is taken to be clean, though a few molecules may still break there, and where only another form does, whose layer wasn't calculated, the precursor has no rate. A layer is full by our own cut-off on what a further molecule gains, and a missing molecule's site is as it was before the inhibitor came. Further bonds, cross-links and reactions of a molecule's leftover ligands are left out, and only a few sorts of loss were searched. A form that has given off a by-product is assumed not to return, though on a hydroxylated oxide it might, by taking a neighbouring OH's proton.", "the_inhibitor's_fate": {"oxidised TiN": {"r²SCAN+rVV10": ["doesn't stay by the paths that were found", "doesn't stay by the paths that were found", "doesn't stay by the paths that were found"], "rev-vdW-DF2": ["doesn't stay by the paths that were found", "doesn't stay by the paths that were found", "doesn't stay by the paths that were found"], "optB88-vdW": ["doesn't stay by the paths that were found", "doesn't stay by the paths that were found", "doesn't stay by the paths that were found"]}, "SiO₂": {"r²SCAN+rVV10": ["stays", "stays", "thins or decomposes"], "rev-vdW-DF2": ["stays", "stays", "thins or decomposes"], "optB88-vdW": ["stays", "stays", "thins or decomposes"], "HSE06-D3(BJ)": ["stays", "stays", "thins or decomposes"], "ωB97M-V": ["stays", "stays", "thins or decomposes"]}}, "log10_of_the_precursor's_uptake_on_oxidised TiN_over_that_on_SiO₂": {"without the inhibitor": {"r²SCAN+rVV10": [1.0, 1.8, 2.2], "rev-vdW-DF2": [2.0, 2.5, 2.8], "optB88-vdW": [0.0, 0.4, 1.0], "spread": [2.0, 2.1, 1.8]}}, "at_400_C": {"the inhibitor": "By r²SCAN+rVV10, on oxidised TiN the inhibitor doesn't stay by the paths that were found, and on SiO₂ it stays. On oxidised TiN the inhibitor would react in about 10^3.5 s, so a longer dose or a slightly lower barrier would leave some of it. On oxidised TiN the inhibitor's own barrier is rough, as its top is no saddle. On oxidised TiN that is the result of our closed, ordered layer of O, and a disordered oxide may well take the inhibitor up. On SiO₂ heat removes a better-held molecule of the layer in very roughly 10^2 s (C₄H₁₂NOSi* + H* → C₄H₁₃NOSi, +2.5 eV), which may only thin it, as it's crowded. What that leaves can differ from the calculated gap. On SiO₂ one more molecule would still lower the free energy, by up to 0.5 eV, so a real layer may be denser, and may block better. On SiO₂ each of its molecules keeps a reactive group on its Si, whose further reactions are left out.", "without the inhibitor": "By r²SCAN+rVV10, on oxidised TiN the precursor is taken up by reacting (O–H* + MoCl₅ → O–MoCl₄* + HCl), at about 10^4 s⁻¹. On SiO₂ the precursor is taken up by reacting (O–H* + MoCl₅ → O–MoCl₄* + HCl), at about 10^2 s⁻¹. On SiO₂ that reaction may have an easier way than the one that is given, so the rate may be too low. Its calculated uptake is at least tenfold faster on oxidised TiN by r²SCAN+rVV10 and rev-vdW-DF2, but within tenfold on the two by optB88-vdW. It's over 1 s⁻¹ on both by all 3 methods."}}, "run_times": {"about": "Measured hours of all the calculations that this pair draws on, most of which other records share. A card is a GPU.", "programs": ["dft", "dft", "PET-MAD-S 1.6.0", "dft-python", "simple-dftd3 1.7"], "r²SCAN+rVV10": {"core_hours": 1486.37}, "rev-vdW-DF2": {"core_hours": 100.19}, "optB88-vdW": {"core_hours": 89.74}, "HSE06-D3(BJ)": {"core_hours": 14.32, "card_hours": 0.23}, "ωB97M-V": {"core_hours": 26.1, "card_hours": 0.1}, "searches, and other runs": {"core_hours": 454.93, "card_hours": 0.17}}}